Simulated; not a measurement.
{"material": "amorphous Sb₂₉Ge₂₈Si₆S₃₇", "nominal_atomic_percent": {"Ge": 28.0, "S": 37.0, "Sb": 29.0, "Si": 6.0}, "how_its_cells_were_made": "A learned potential (a NEP) cooled 6 melts of about 100 atoms (starting temperature 1200 K) at 0.7 K/ps, under 0.3 GPa, and another, PET-MAD, annealed them. VASP, in r²SCAN+rVV10 without spin, then relaxed each glass's atoms and volume at 0 K. The melts were cooled under a load, which was chosen to bring six trial glasses near their measured densities. So fast a quench leaves more disorder than a real glass has, and the composition may really crystallise or unmix.", "cell": "Number 4 of 6. One cell's values scatter about the glass's.", "atoms_in_the_cell": {"Ge": 29, "S": 38, "Sb": 30, "Si": 6}, "structure": {"method": "A learned potential's quench, last relaxed in r²SCAN+rVV10 by our DFT code.", "cubic_cell_side_angstrom": 14.033, "positions_angstrom": {"Ge": [[0.33, 10.83, 10.28], [0.0, 6.62, 10.18], [8.61, 1.12, 4.6], [3.25, 3.07, 0.12], [1.07, 1.04, 12.2], [4.51, 7.6, 7.68], [5.9, 6.05, 0.95], [7.57, 9.07, 6.47], [12.32, 2.13, 10.84], [3.59, 9.58, 3.44], [1.64, 10.98, 5.78], [5.88, 7.43, 11.28], [12.93, 8.95, 13.1], [6.39, 0.04, 4.93], [1.86, 0.83, 5.95], [10.7, 3.45, 1.88], [7.84, 12.06, 1.78], [5.38, 3.89, 9.6], [7.41, 4.63, 2.28], [10.23, 12.56, 7.96], [8.37, 7.91, 10.58], [8.9, 2.87, 12.84], [5.13, 4.39, 13.37], [6.51, 5.33, 6.19], [9.84, 3.22, 4.18], [4.31, 0.44, 6.22], [5.84, 12.52, 3.1], [10.11, 13.28, 10.44], [9.18, 0.74, 7.01]], "S": [[6.41, 2.51, 13.27], [11.69, 6.78, 10.1], [4.48, 5.34, 11.44], [6.3, 5.83, 8.4], [3.76, 12.19, 6.56], [1.9, 10.68, 8.61], [11.64, 3.21, 12.67], [8.97, 8.31, 8.26], [5.9, 9.67, 7.99], [1.39, 0.25, 8.16], [8.13, 2.71, 7.82], [10.36, 5.45, 7.05], [5.08, 3.68, 5.53], [4.13, 13.07, 9.92], [11.8, 2.86, 5.3], [11.28, 7.36, 2.6], [3.24, 1.57, 12.47], [8.66, 1.02, 10.87], [0.62, 8.8, 11.38], [0.69, 7.03, 2.29], [1.67, 2.99, 5.48], [2.59, 5.99, 6.01], [2.72, 9.02, 5.52], [12.71, 6.64, 13.41], [5.52, 10.62, 4.26], [5.71, 7.38, 5.59], [0.44, 2.58, 10.67], [3.2, 3.65, 8.6], [13.71, 4.4, 7.82], [12.75, 4.37, 2.07], [9.19, 4.8, 0.77], [1.36, 4.22, 0.07], [13.24, 6.21, 5.2], [11.19, 2.81, 9.07], [12.26, 13.96, 10.94], [3.99, 6.2, 2.14], [8.52, 4.29, 10.99], [0.52, 7.75, 8.1]], "Sb": [[13.01, 12.47, 6.48], [8.71, 5.57, 4.58], [9.35, 11.2, 4.88], [7.0, 12.35, 13.31], [4.3, 9.67, 11.26], [1.61, 12.41, 12.02], [0.03, 0.86, 0.7], [8.28, 9.57, 2.71], [2.2, 6.52, 0.42], [9.85, 13.44, 2.96], [9.83, 11.95, 12.79], [6.91, 10.31, 10.23], [7.24, 12.81, 7.23], [3.86, 13.29, 1.46], [11.97, 10.09, 5.21], [13.34, 12.3, 13.69], [10.68, 9.48, 11.51], [12.34, 11.15, 2.59], [3.92, 1.95, 2.49], [11.46, 7.75, 7.87], [5.18, 10.14, 13.94], [0.63, 10.27, 1.19], [1.95, 11.97, 3.15], [10.67, 9.28, 1.19], [14.02, 13.96, 4.23], [7.14, 8.05, 13.71], [5.54, 0.68, 8.65], [6.7, 2.03, 1.71], [11.2, 1.32, 0.26], [11.94, 10.56, 9.17]], "Si": [[2.73, 12.65, 8.4], [9.14, 2.75, 9.68], [0.58, 6.08, 6.82], [3.2, 4.01, 6.55], [12.18, 4.7, 6.31], [12.82, 6.41, 1.49]]}}, "density": {"method": "The volume that VASP's r²SCAN+rVV10 gave after the learned potential's quench.", "known_error": "It was about 4% under the measured density in 32 chalcogenide glasses and films.", "g_per_cm3": 4.29}, "thermal_conductivity": {"method": "Calculated by the harmonic theory of Allen and Feldman, in r²SCAN+rVV10 without spin, by our plane-wave PAW DFT code. That relaxed the cell's atoms again at its volume, to 0.003 eV/Å, and found its force constants by perturbation theory, at 300 eV and Γ. They were interpolated to 4×4×4 wavevectors. The long-ranged forces of the Born charges are left out in this cell, and the levels there are smeared by 0.05 eV. A mode's diffusivity sums its couplings to the others by the heat flux, and we gave that sum's delta function a Gaussian's standard deviation of 0.49 meV, which is four spacings of the lower half of the modes. The modes have Bose–Einstein statistics, and the structure is frozen at every temperature. Anharmonicity, the long free paths of sound waves, any electrons' heat and a film's interfaces are left out.", "known_error": "It usually reads low, and it failed its check on changes. For about 35 chalcogenide glasses and films at room temperature, it gave a median of about 0.75 of the measured value, and 0.6 to 1.15 for eight in ten. Most bulk selenides read about 0.7, as did Ge₂Sb₂Te₅, the best-measured film, while one laboratory's films and two Te-rich glasses mostly read high. It followed the changes among bulk Ge–Ga–Se glasses, but among like tellurides it did worse than assuming none. Other temperatures are unchecked, and many such glasses soften or crystallise below 600 K.", "at_300_k_w_per_m_k": 0.167, "along_x_y_and_z_at_300_k_w_per_m_k": [0.187, 0.154, 0.158], "by_temperature_w_per_m_k": {"100 K": 0.146, "150 K": 0.157, "200 K": 0.163, "250 K": 0.165, "300 K": 0.167, "400 K": 0.168, "500 K": 0.169, "600 K": 0.169}, "notes_on_the_results": {"cautions": ["Its response to a field was very uneven, or off by over 10% by the program's estimate, so it was run again without the field."]}}, "run_times": ["r²SCAN+rVV10 relaxation, perturbation theory with a field and Allen–Feldman sums in our DFT code (103 atoms): 778 s on 16 vCPUs (AMD EPYC).", "r²SCAN+rVV10 relaxation, perturbation theory and Allen–Feldman sums in our DFT code (103 atoms): 690 s on 16 vCPUs (AMD EPYC)."]}